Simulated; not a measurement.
{"property": "migration barrier of a dopant or an impurity", "host": "Si3N4", "host_structure": "β-phase", "guest": "Sb", "defect": "interstitial Sb", "charge": -1, "unpaired_electrons": 0, "choice_of_charge": "A rough first look in r²SCAN tried the charges +5, +3, +1 and −1, and set aside +5, for which it had no lowest form that held its carriers. This one was taken as the lowest of the rest over part of the gap. It needn't be the stable one at a given Fermi level.", "definition": "The highest point of the lowest path that was found on which the guest can travel without end in at least one direction, counted from the defect's lowest form (a form is a relaxed local minimum), at a fixed charge and spin. As for diffusion in equilibrium, the path needn't pass through that form, though a guest that starts there has to get out of it first. The guest may take a host atom's site while that atom stays beside it (within 3.3 Å for the lowest form, unless the path has a lower one, and about 4.3 Å on the way, or 0.3 Å more in the larger cell). It leaves out the energy to form the defect, and any trapping at others.", "method": "Plane-wave PAW DFT in our DFT code, on the host's r²SCAN lattice, with the supercell fixed and all atoms free. Forms were relaxed from many starts and joined by climbing-image elastic bands, in r²SCAN at 420 eV, in 126 sites with one mean-value k-point. The search then went on from its low forms and hops in 280 sites with the Γ point. In all it took 100 relaxations and 80 bands in r²SCAN. r²SCAN's barrier is from single points on the deciding structures, at 520 eV with one mean-value k-point. HSE06's adds to each of those the change from r²SCAN to HSE06 in the 126-site cell, where both relaxed the forms and the bands. HSE06 had no search of its own. The barrier has no spin polarisation. Single points at 420 eV, with the searches' k-points, then tested the lowest form and the highest saddle against r²SCAN's triplet and, if that lay under 2.5 eV above, against a start with opposite spins. Warnings about magnetism can come from those. A charged cell has a uniform background, and no correction, which would nearly cancel in a barrier. There is no zero-point, thermal, spin–orbit or added dispersion term.", "known_errors": "Against measured barriers of interstitials, r²SCAN missed 13 in covalent semiconductors, mostly silicon, by 0.11 eV on average (at worst 0.75 too low); 5 of H, Li and He in TiO₂, SnO₂ and In₂O₃ by 0.42 eV on average (at worst 1.15 too low); and 10 loosely measured ones, most in nitrides, by 0.43 eV on average (at worst 1.15 too low). HSE06 did about as well. None was of a halogen or in HfO₂, ZrO₂ or Al₂O₃, and a measured barrier can include trapping or be along a harder direction. The search can miss a lower form or path. A second one, with other random starts and twice the effort, moved 3 of 97 barriers by over 0.1 eV. VASP, on the same structures, came within 0.02 eV of 18 r²SCAN barriers of closed-shell defects in hosts with a gap, on average, and 0.11 at worst.", "migration_barrier_eV": {"r2SCAN": 0.01, "HSE06": 0.02}, "r2SCAN_barrier_is_for_travel": "along [0 0 1]", "directions": {"about": "These are r²SCAN's as relaxed, and those by extent count from form A. Directions and planes are in the conventional cell, and stand for their equivalents, which together may span more dimensions than one path does. All but the lowest had a lighter search, and so are upper bounds.", "r2SCAN_barriers_by_extent_of_travel_eV": {"along [0 0 1]": 0.0}}, "path": {"about": "Structures and energies here are r²SCAN's as relaxed, before the final single points, and energies count from form A. A letter stands for all of a form's copies by symmetry, and a hop may be taken either way. Up to five of the lowest forms are listed, with those on the path. Other atoms than those named may lie well off their sites.", "forms": {"A": {"r2SCAN_energy_eV": 0.0, "is": "Sb between the sites. Nearest to the guest are 1 N at 2.37 Å, 1 Si at 2.55 Å, 5 N at 2.65 to 2.89 Å and at least 5 Si at 2.77 to 2.95 Å."}, "B": {"r2SCAN_energy_eV": 0.0, "is": "Sb between the sites. Nearest to the guest are 1 N at 2.33 Å, 1 Si at 2.44 Å, 1 N at 2.62 Å, 2 Si at 2.77 to 2.88 Å and 1 N at 2.86 Å."}, "C": {"r2SCAN_energy_eV": 3.89, "is": "Sb 0.3 Å from a site of N, with a displaced N atom 2.1 Å from it. Nearest to the guest are 1 N at 2.09 Å and 3 Si at 2.33 to 2.41 Å."}, "D": {"r2SCAN_energy_eV": 4.19, "is": "Sb between the sites, with a displaced N atom 2.8 Å from it. Nearest to the guest are 2 N at 2.09 Å and 2 Si at 2.33 Å."}, "E": {"r2SCAN_energy_eV": 4.22, "is": "Sb between the sites, with a displaced N atom 1.9 Å from it. Nearest to the guest are 1 N at 1.93 Å and 2 Si at 2.38 to 2.40 Å."}}, "hops": [{"hop": 1, "between": ["B", "A"], "largest_moves": "Sb by 0.6 Å", "r2SCAN_energies_along_it_eV": [0.0, 0.0, 0.0, 0.0, 0.0]}, {"hop": 2, "between": ["A", "A"], "largest_moves": "Sb by 0.5 Å", "r2SCAN_energies_along_it_eV": [0.0, 0.0, 0.0, 0.0, 0.0], "is_the_highest": true}], "a_sequence_of_hops_that_repeats": [1, 1, 2], "at_the_highest_saddle": "Nearest to the guest are 2 N at 2.49 Å, 6 Si at 2.69 to 2.87 Å and at least 4 N at 2.85 to 2.87 Å."}, "r2SCAN_as_relaxed_by_sites_in_the_supercell_eV": {"126": 0.01, "280": 0.01, "126, for the larger cell's form and saddle": 0.0}, "structures": {"about": "The cells are the host's r²SCAN ones. The atoms are those within 4.5 Å of the guest, in Å from it, as r²SCAN relaxed them. The saddle needn't lie beside the lowest form.", "space_group": "P6_3/m (176)", "conventional_cell_ang": [[7.605, 0.0, 0.0], [-3.803, 6.587, 0.0], [0.0, 0.0, 2.906]], "supercell_ang": [[0.0, 0.0, 14.528], [15.211, 0.0, 0.0], [-7.606, 13.173, 0.0]], "lowest_form": ["Sb 0.00 0.00 0.00", "N -1.06 2.07 0.50", "Si 2.10 1.36 0.49", "N 1.03 -2.28 -0.87", "Si -0.19 2.58 -0.99", "Si -2.54 1.03 0.53", "N 2.72 -0.36 0.55", "N -1.54 -2.35 0.56", "N -2.71 0.11 -0.95", "Si 0.18 -2.81 0.58", "N 1.53 2.23 -1.02", "Si -2.24 -1.61 -0.89", "Si 2.50 -1.26 -0.92", "N 1.41 1.96 2.01", "N -2.52 0.07 1.98", "Si -0.21 2.57 1.99", "N 1.06 -2.35 2.01", "N -1.09 2.10 -2.41", "N 2.42 -0.28 -2.36", "Si 2.46 -1.29 1.99", "N -1.41 -2.07 -2.36", "Si -2.27 -1.68 1.99", "Si 2.23 1.48 -2.39", "Si -2.49 1.06 -2.38", "Si 0.19 -2.76 -2.35", "N -1.04 2.04 3.42", "N 2.38 -0.32 3.43", "N -1.39 -2.08 3.44", "Si 2.21 1.42 3.43", "N 3.75 2.07 0.53", "Si -2.46 1.03 3.42", "N -0.04 4.31 -0.94", "Si 0.20 -2.79 3.45", "N -3.87 2.12 0.55", "N 1.36 1.86 -3.85"], "highest_saddle": ["Sb 0.00 0.00 0.00", "N 2.39 -0.18 -0.68", "N -2.39 0.18 0.68", "Si -0.19 2.60 0.68", "Si 0.19 -2.60 -0.68", "Si 2.43 -1.19 0.79", "Si -2.43 1.19 -0.79", "N 1.57 2.25 0.75", "N -1.57 -2.25 -0.75", "Si 2.26 1.62 -0.72", "Si -2.26 -1.62 0.72", "N 1.22 -2.48 0.80", "N -1.22 2.48 -0.80", "N 1.03 -2.21 -2.18", "N -1.03 2.21 2.18", "N 1.38 2.05 -2.17", "N -1.38 -2.05 2.17", "N 2.47 -0.18 2.21", "N -2.47 0.18 -2.21", "Si 2.40 -1.15 -2.17", "Si -2.40 1.15 2.17", "Si 2.27 1.56 2.19", "Si -2.27 -1.56 -2.19", "Si -0.24 2.74 -2.19", "Si 0.24 -2.74 2.19", "N 2.37 -0.19 -3.61", "N -2.37 0.19 3.61", "N 1.39 1.98 3.63", "N -1.39 -1.98 -3.63", "N -1.02 2.18 -3.65", "N 1.02 -2.18 3.65", "N 0.00 4.37 0.72", "N 0.00 -4.37 -0.72", "N 3.83 -2.19 0.74", "N -3.83 2.19 -0.74"]}, "warnings_in_any_run_including_those_set_aside": {"cutoff_below_recommended": "The cutoff of 420 eV is below the recommended 500 eV.", "barrier_in_doubt": "The path is highest at an end point, so it has no barrier, to the accuracy of force_tolerance.", "neb_end_point": "The first end point is at least 0.003 eV higher than another geometry on the same side of the energy maximum, so the barrier from this end point is underestimated.", "lost_moment": "An atom or the cell lost its initial magnetic moment."}, "run_times": ["a first look at one charge, with several r²SCAN relaxations side by side, in our DFT code (127 atoms): 272 s on 16 vCPUs (AMD EPYC).", "a stretch of the search, which is many r²SCAN relaxations and elastic bands, in our DFT code, 4 runs (127 to 281 atoms): 867 to 6,766 s each on 16 vCPUs (AMD EPYC).", "r²SCAN single point, in our DFT code, 2 runs (127 atoms): 19 to 32 s each on 16 vCPUs (AMD EPYC).", "r²SCAN single point, at the higher cutoff and on the finer mesh, in our DFT code, 4 runs (281 atoms): 47 to 64 s each on 16 vCPUs (AMD EPYC).", "relaxations in r²SCAN and then in HSE06, in our DFT code (127 atoms): 120 s on 16 vCPUs (AMD EPYC).", "elastic bands in r²SCAN and then in HSE06, with their ends' relaxations, in our DFT code, 3 runs (127 atoms): 350 to 663 s each on 16 vCPUs (AMD EPYC).", "HSE06 single point, in our DFT code (127 atoms): 63 s on 16 vCPUs (AMD EPYC).", "r²SCAN single points that test a closed shell against spin-polarised states, in our DFT code (281 atoms): 230 s on 16 vCPUs (AMD EPYC).", "r²SCAN and HSE06 single points that test a closed shell against spin-polarised states, in our DFT code, 2 runs (127 atoms): 362 to 428 s each on 16 vCPUs (AMD EPYC)."]}